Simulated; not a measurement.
{"formula": "Nd2As4O9", "space_group": "P-1", "property": "Bader charges", "method": {"name": "r²SCAN, with Bader's analysis of the density", "program": "our DFT code", "known_error": "In our tests on ten compounds of lanthanides with 4f in the core, our DFT code's charge on the lanthanide was 0.03 to 0.08 e higher than VASP's, and no other element's differed by more."}, "notes": ["Sites are numbered by element in the order of the structure's list, and are given only where an element's atoms differ by 0.05 e or more.", "A Bader charge is not an oxidation state: in a salt it's usually smaller, and in an alloy it also counts how the atoms share the space.", "Our own script averages the atoms' charges, and gives any maximum of the density on a bond between two like atoms of a non-metal or metalloid to those atoms.", "The remaining notes are on the crystal's structure and ground state.", "Nd is calculated as trivalent, with its 4f electrons held in the core, so their moment and levels are left out. Its PAW file is pslibrary's, regenerated with an added f projector that was set by agreement with VASP.", "The gap in r²SCAN is usually too narrow, but the 4f levels that are left out, above all Pr's and Tb's, can really lie inside a wide gap, and make the real one narrower still."], "values": {"mean_charges_e": {"Nd": 2.31, "As": 1.76, "O": -1.3}, "charges_of_unlike_sites_e": {"As1": 1.78, "As2": 1.72, "As3": 1.77, "As4": 1.77, "O1": -1.3, "O2": -1.24, "O3": -1.31, "O4": -1.27, "O5": -1.27, "O6": -1.32, "O7": -1.33, "O8": -1.29, "O9": -1.33}, "mean_basin_volumes_Å3": {"Nd": 16.2, "As": 19.0, "O": 14.5}}, "structure": {"cell": {"a": 6.911, "b": 7.686, "c": 9.709, "alpha": 96.06, "beta": 104.14, "gamma": 104.46}, "sites": [["Nd", "2i", 0.2198, 0.0321, 0.4054], ["Nd", "2i", 0.2485, 0.5574, 0.3809], ["As", "2i", 0.1774, 0.2767, 0.0644], ["As", "2i", 0.2515, 0.4208, 0.7123], ["As", "2i", 0.3077, 0.8482, 0.7049], ["As", "2i", 0.3179, 0.7394, 0.0827], ["O", "2i", 0.0034, 0.2761, 0.6709], ["O", "2i", 0.1013, 0.8157, 0.9932], ["O", "2i", 0.1281, 0.9554, 0.6274], ["O", "2i", 0.1388, 0.6032, 0.6423], ["O", "2i", 0.1794, 0.516, 0.1152], ["O", "2i", 0.2219, 0.2512, 0.2438], ["O", "2i", 0.3436, 0.3691, 0.5616], ["O", "2i", 0.3621, 0.8358, 0.2602], ["O", "2i", 0.409, 0.8336, 0.5532]], "relaxed_in": "r²SCAN", "starting_structure": "a calculated one from the Materials Project"}, "ground_state": {"method": "r²SCAN", "program": "our DFT code", "energy_above_hull_meV_per_atom": 1, "magnetic_order_without_4f_moments": "none"}, "run_times": {"this_property": ["Our DFT code, r²SCAN single point with Bader charges (30 atoms, 96 k-points): 59 s on 16 vCPUs (AMD EPYC)."]}}